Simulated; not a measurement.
{"title": "A matched pair for the selective deposition of Si: SiHCl₃, with no inhibitor, on H-terminated Si(110) and on SiO₂", "precursor": "SiHCl₃ [trichlorosilane]", "series": ["Selective deposition: SiHCl₃ [trichlorosilane], with no inhibitor, on two surfaces. The first is each member in turn, and the second is amorphous SiO₂ with 4.1 OH per nm²", "Selective deposition: each precursor, with no inhibitor, on two surfaces. The first is Si(110), with one H on each top Si atom, and the second is amorphous SiO₂ with 4.1 OH per nm²"], "method": "Plane-wave PAW DFT, on periodic slabs. Learned potentials quenched any glass and proposed the poses and paths, and r²SCAN+rVV10 refined the lowest, so it gives the structures, bond lengths and charges. The other functionals' energies are single points on those structures, with hybrids only where the slab has a gap. A lower pose or path may exist, and only a few sorts of first reaction were searched.", "known_errors": "Such calculations failed our test of whether they predict a measured selectivity. A kinetic rule, which we fixed beforehand, turned their energies into a call of growth on one surface, on the other, or with no selectivity. It was right for 22 of 50 published cases (44%), where always saying “no selectivity” is right for 25. Of the 25 selective cases it got 6 and had 3 backwards, and it called 9 of the other 25 selective. Where all the functionals agreed it was right for 19 of 38. On 24 further cases it got 11, as does that same guess. This tests the slabs, the energies and that rule together, and says nothing of any one energy's accuracy. The simpler comparisons of rates that are given here weren't tested themselves, and neither they nor the methods' agreement should be read as a forecast of whether or where a film grows. Each surface is one small, ideal patch, which is taken to stay as it is. A rate is that of the most reactive site that was found, however scarce, so a face with few such sites can seem as reactive as one with many. Steps, grain boundaries, dirt, later reactions, the precursor's decomposition in the gas and the growth of nuclei are left out, so a ratio of first steps' rates isn't a film's selectivity. This method's transition states missed our check against measurements: r²SCAN+rVV10 put 18 of 19, mostly of small molecules on silicon and metals, lower against the gas than experiments do, and was off by 0.38 eV on average (76% of their mean size, or 3.7 decades in a rate at 250 °C), and rev-vdW-DF2 by 0.30 eV (59%). A second check judged r²SCAN+rVV10's mean errors by pass marks that we fixed beforehand. Its measurements are mostly of small molecules, and its desorptions mostly of weakly bound ones, near 200 K. The 55 free-energy barriers to desorption from metals were 22% off, mostly too high, which passes, but is no better than guessing one value for all (rev-vdW-DF2 was 30% off, mostly too low, and misses). Without Au and Ag r²SCAN+rVV10's error is 32%, which would miss. The 31 on bare oxides and graphite were 18% off, which passes (rev-vdW-DF2 was 29% off, and misses). The 20 prefactors of desorption were 1.5 decades off, mostly too high, which only just passes, but is no better than guessing one value for all. The 16 free-energy barriers to a first reaction on metals were 26% off, mostly too low, which misses (rev-vdW-DF2 was 26% off, mostly too low, and misses). The 14 free-energy barriers to a layer's decomposition on metals were 51% off, mostly too high, which misses, and is no better than guessing one value for all (rev-vdW-DF2 was 50% off, and misses). The worst was four times too high, in a perfect layer that left its fragments no free site, and 3 more layers gave no value. The 10 chances that a precursor reacts at a collision were 4.2 decades off, too high in 8, which misses, and is no better than guessing one value for all (rev-vdW-DF2 was 4.0 decades off, too high in 8, and misses). About half of those references are our estimates from the dose that saturates a face, whereas the calculation is for its best site. The 12 chances that H₂ or CH₄ reacts at a collision with a metal were 1.6 decades off, too high in 12, which passes (rev-vdW-DF2 was 1.0 decades off, too high in 10, and passes). The 43 full layers' densities were 27% off, which misses. On metals the outcome was right for 42 of 43 molecules that react on heating, and 18 of 27 that leave whole, which misses. Another 5 of its slowest cases hadn't ended. No rate was checked for a precursor of Mo, Ru or Hf, on a native oxide, or for any precursor on a layer. The SiO₂ slab isn't in its lowest form. The values here count from the slab as it was prepared, unless they say otherwise.", "definitions": "Energies are electronic ones, in eV, with no zero-point term. A binding energy, a top and a reaction energy count from the surface and the molecule apart, and are negative where they lie lower. A reaction's top is its highest saddle, or what stands in for one, and its products may lie higher still. Its barrier is that top above the whole molecule's bound state, as it's given. No barrier was searched between that state and the gas or a path's start, so the desorption barrier is taken as the binding's size. A reaction's values are those of the site where its path was followed, and its product may lie lower at another. A table of the fastest reaction's rates takes each method's own fastest at each temperature. A star marks what is bound to the surface, and ·H a molecule or ligand that has taken up a hydrogen.", "rates": {"about": "Rates are by transition-state theory, from each named method's energies on r²SCAN+rVV10's structures, with a value for each temperature. The spread is the range of the methods' logarithms. rev-vdW-DF2 and optB88-vdW are close kin, so their agreement shows little. Gases are ideal, with their translation, rigid rotation, symmetry number and spin. Calculated vibrations are r²SCAN+rVV10's harmonic ones, of the whole molecule and of the surface's light atoms that it engages. A small imaginary one counts as real, and any under 50 cm⁻¹ is raised to that. Estimated vibrations come from a rule of ours, which turns a gas's rigid motions into soft vibrations and is fitted to calculated ones, so their prefactors are only typical ones. On 919 calculated states, most of them outside that fit, it misses the free energy's thermal part by 12% on average (about 13-fold in a rate at 280 °C), and by far more with bulky ligands, so it's shifted to match a like calculated state where there is one. Every site is taken to cover 0.2 nm², to match the calculated one, to ignore its neighbours and to trap each molecule that strikes it while it's empty. Desorption follows from that by detailed balance. “At once” marks a constant over kT/h, about 10¹³ s⁻¹, where this theory fails and no spread is given. A reaction's rate is how fast an unreacted site is converted for good, if that were its only reaction. A product can fall back until its by-product leaves, or until a further step uses it up, which is assumed to take a second. Only the time that a site spends unreacted is counted, so a rate can exceed that step's. The rate includes the wait for a molecule, so it can't exceed the collisions, and methods that all reach that limit may still differ on the barrier. Tunnelling, other conformers and a weakly bound molecule's free gliding are left out, so the spread isn't the whole error. These are single steps on an ideal face, and not rates of growth.", "celsius": [400, 500, 600], "pressures_Pa": {"precursor": 10}}, "surfaces": {"H-terminated Si(110)": {"is": "Si(110), with one H on each top Si atom", "slab's_band_edges_from_the_vacuum_eV": {"r²SCAN+rVV10": {"highest_filled": -5.3, "lowest_empty": -3.23}, "HSE06-D3(BJ)": {"highest_filled": -5.52, "lowest_empty": -3.02}}}, "SiO₂": {"is": "amorphous SiO₂ with 4.1 OH per nm²", "note": "This is one patch of 1.5 nm² of one glass, whose sites differ from each other and from other patches'. It has strained small rings, and hollows about 5 Å deep.", "slab's_band_edges_from_the_vacuum_eV": {"r²SCAN+rVV10": {"highest_filled": -8.15, "lowest_empty": -1.93}, "HSE06-D3(BJ)": {"highest_filled": -9.09, "lowest_empty": -1.75}}}}, "precursor_on_the_clean_surfaces": {"H-terminated Si(110)": {"cell": "1.25 nm², 84 atoms before the gas, 2×2 k-points and 510 eV", "whole_molecule": {"held_by": "no bond or hydrogen bond, going by distances", "shortest_distances_Å": {"its Si to the face's H": 3.22}, "binding_energy_eV": {"r²SCAN+rVV10": -0.29, "rev-vdW-DF2": -0.29, "optB88-vdW": -0.41, "HSE06-D3(BJ)": -0.4, "ωB97M-V": -0.36, "spread": "0.12 eV (41%)"}, "vibrations": "calculated", "desorption": {"log10_rate_constant_per_second": {"r²SCAN+rVV10": ["at once", "at once", "at once"], "rev-vdW-DF2": ["at once", "at once", "at once"], "optB88-vdW": ["at once", "at once", "at once"], "HSE06-D3(BJ)": ["at once", "at once", "at once"], "ωB97M-V": ["at once", "at once", "at once"]}}}, "fastest_reaction_by_r²SCAN+rVV10_at_500_C": {"equation": "Si–H* + SiHCl₃ → Si–Cl* + SiH₂Cl₂", "sort": "a swap of its Cl for the hydrogen of the face's Si–H", "lengths_at_its_top_Å": {"Si–H, parting": 1.69, "Si–Cl, forming": 2.61, "Si–H, forming": 1.67}, "barrier_eV": {"r²SCAN+rVV10": 1.91, "rev-vdW-DF2": 1.78, "optB88-vdW": 1.84, "HSE06-D3(BJ)": 1.87, "ωB97M-V": 2.1, "spread": "0.32 eV (17%)"}, "top_eV": {"r²SCAN+rVV10": 1.62, "rev-vdW-DF2": 1.49, "optB88-vdW": 1.43, "HSE06-D3(BJ)": 1.47, "ωB97M-V": 1.75, "spread": "0.32 eV (20%)"}, "reaction_energy_with_the_by_product_in_the_gas_eV": {"r²SCAN+rVV10": 0.04, "rev-vdW-DF2": -0.01, "optB88-vdW": -0.04, "HSE06-D3(BJ)": -0.03, "ωB97M-V": 0.0, "spread": "0.08 eV"}, "desorption_barrier_of_the_by_product_eV": {"r²SCAN+rVV10": 0.27, "rev-vdW-DF2": 0.28, "optB88-vdW": 0.39, "HSE06-D3(BJ)": 0.39, "ωB97M-V": 0.34, "spread": "0.12 eV (44%)"}, "vibrations": "calculated", "log10_prefactor_per_second_at_500_C": 11.8}, "log10_rate_of_the_fastest_reaction_per_site_per_second": {"r²SCAN+rVV10": [-12.6, -10.9, -9.6], "rev-vdW-DF2": [-11.6, -10.1, -8.9], "optB88-vdW": [-11.1, -9.7, -8.5], "HSE06-D3(BJ)": [-11.5, -9.9, -8.7], "ωB97M-V": [-13.6, -11.7, -10.3], "spread": [2.5, 2.0, 1.8]}, "other_reactions": [{"equation": "Si–H* + SiHCl₃ → Si–SiHCl₂* + HCl", "r²SCAN+rVV10": {"top_eV": 2.21, "reaction_energy_with_the_by_product_in_the_gas_eV": 0.82}}, {"equation": "Si–H* + SiHCl₃ → Si–SiCl₃* + H₂", "r²SCAN+rVV10": {"top_eV": 2.22, "reaction_energy_with_the_by_product_in_the_gas_eV": -0.01}}]}, "SiO₂": {"cell": "1.45 nm², 101 atoms before the gas, 1×1 k-points and 540 eV", "whole_molecule": {"held_by": "1 hydrogen bond between its Cl and the face's H", "shortest_distances_Å": {"its Cl to the face's H": 2.56}, "bader_charge_of_the_bound_molecule_e": 0.02, "binding_energy_eV": {"r²SCAN+rVV10": -0.62, "rev-vdW-DF2": -0.58, "optB88-vdW": -0.82, "HSE06-D3(BJ)": -0.78, "ωB97M-V": -0.68, "spread": "0.24 eV (39%)"}, "vibrations": "calculated", "desorption": {"log10_prefactor_per_second_at_500_C": 15.6, "log10_rate_constant_per_second": {"r²SCAN+rVV10": [12.1, 12.6, 12.9], "rev-vdW-DF2": [12.5, 12.9, 13.2], "optB88-vdW": [10.7, 11.3, 11.8], "HSE06-D3(BJ)": [11.0, 11.6, 12.0], "ωB97M-V": [11.7, 12.2, 12.6], "spread": [1.8, 1.6, 1.4]}}}, "fastest_reaction_by_r²SCAN+rVV10_at_500_C": {"equation": "O–H* + SiHCl₃ → O–SiHCl₂* + HCl", "doubts": ["Some of these results are doubtful; see the notes after them."], "sort": "exchange of its Cl with the face's O–H", "lengths_at_its_top_Å": {"O–Si, forming": 1.9}, "barrier_eV": {"r²SCAN+rVV10": 0.83, "rev-vdW-DF2": 0.89, "optB88-vdW": 0.99, "HSE06-D3(BJ)": 0.97, "ωB97M-V": 0.92, "spread": "0.16 eV (19%)"}, "top_eV": {"r²SCAN+rVV10": 0.21, "rev-vdW-DF2": 0.31, "optB88-vdW": 0.17, "HSE06-D3(BJ)": 0.19, "ωB97M-V": 0.24, "spread": "0.14 eV (67%)"}, "reaction_energy_with_the_by_product_in_the_gas_eV": {"r²SCAN+rVV10": -0.29, "rev-vdW-DF2": -0.24, "optB88-vdW": -0.37, "HSE06-D3(BJ)": -0.36, "ωB97M-V": -0.34, "spread": "0.13 eV (45%)"}, "desorption_barrier_of_the_by_product_eV": {"r²SCAN+rVV10": 0.44, "rev-vdW-DF2": 0.36, "optB88-vdW": 0.41, "HSE06-D3(BJ)": 0.39, "ωB97M-V": 0.37, "spread": "0.08 eV (18%)"}, "vibrations": "calculated", "log10_prefactor_per_second_at_500_C": 10.3, "notes_on_the_results": {"doubts": ["Its top is that of an earlier step, on the one way that DFT traced back from its path's start, and another way might be lower."]}}, "log10_rate_of_the_fastest_reaction_per_site_per_second": {"r²SCAN+rVV10": [-3.0, -2.7, -2.6], "rev-vdW-DF2": [-3.7, -3.4, -3.2], "optB88-vdW": [-2.7, -2.5, -2.4], "HSE06-D3(BJ)": [-2.8, -2.6, -2.5], "ωB97M-V": [-3.2, -2.9, -2.8], "spread": [1.0, 0.9, 0.8]}, "other_reactions": [{"equation": "O–H* + SiHCl₃ → O–SiCl₃* + H₂", "r²SCAN+rVV10": {"top_eV": 0.58, "reaction_energy_with_the_by_product_in_the_gas_eV": -1.16}}]}}, "comparison": {"about": "These are calculated steps on ideal slabs, and no forecast of whether or where a film grows, even where the methods agree. A rule that we built on such steps called 22 of 50 published cases of selective deposition rightly (44%), where always saying “no selectivity” gets 25. What follows comes from the same states as the rates above. The precursor's uptake is how often an empty site gains it for at least a second. Where the bound molecule stays that long, every collision is assumed to count, less any that a calculated saddle before that state turns back. Otherwise it's the collisions times the chance of its likeliest reaction that leaves its central atom there. It has a range where a product can fall back or carry that atom off, or where the whole molecule, if it ignored its neighbours, would fill most sites but leaves within a second, as the further step that uses that state up takes a second or no time. Where r²SCAN+rVV10 has a by-product leave within that second, its calculated exit is the further step, and gives no range.", "log10_of_the_precursor's_uptake_on_H-terminated Si(110)_over_that_on_SiO₂": {"r²SCAN+rVV10": ["-14.1 to -9.6", "-12.0 to -8.2", "-10.4 to -7.0"], "rev-vdW-DF2": ["-12.2 to -7.9", "-10.4 to -6.7", "-9.0 to -5.7"], "optB88-vdW": ["-13.1 to -8.5", "-11.2 to -7.2", "-9.7 to -6.1"], "HSE06-D3(BJ)": ["-12.9 to -8.6", "-11.0 to -7.3", "-9.6 to -6.2"], "ωB97M-V": ["-15.8 to -10.4", "-13.5 to -8.8", "-11.8 to -7.6"], "spread": [3.6, 3.1, 2.8]}, "at_500_C": "By r²SCAN+rVV10, on H-terminated Si(110) the precursor is taken up by reacting (Si–H* + SiHCl₃ → Si–SiHCl₂* + HCl), at under 10^-10 s⁻¹. On H-terminated Si(110) every H is taken to stay, but some may leave as H₂ at this temperature, and the uptake at the freed atoms, which is left out, could be far faster and so overturn any lead of the other face's. On SiO₂ the precursor is taken up by reacting (O–H* + SiHCl₃ → O–SiHCl₂* + HCl), at about 10^-3 s⁻¹. On SiO₂ that reaction may have an easier way than the one that is given, so the rate may be too low. Its calculated uptake is at least tenfold faster on SiO₂ by all 5 methods."}, "run_times": {"about": "Measured hours of all the calculations that this pair draws on, most of which other records share. A card is a GPU.", "programs": ["dft", "dft", "PET-MAD-S 1.6.0", "simple-dftd3 1.7"], "r²SCAN+rVV10": {"core_hours": 109.61}, "rev-vdW-DF2": {"core_hours": 10.31}, "optB88-vdW": {"core_hours": 9.36}, "HSE06-D3(BJ)": {"core_hours": 39.97}, "ωB97M-V": {"core_hours": 152.51, "card_hours": 0.01}, "searches, and other runs": {"core_hours": 126.8, "card_hours": 0.13}}}